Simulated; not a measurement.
{"material": "P6₃/mcm Zr₅Al₃C(10-10) on P6₃/mmc La(0001)", "family": "joints between two conductors", "design": {"substrate": "La", "film": "Zr5Al3C", "fit": 1}, "method": "One abrupt interface between two stoichiometric slabs in vacuum, at 0 K, with the film strained to the substrate. Indices are on the axes of each space group's standard setting. Each crystal was relaxed beforehand in r²SCAN+rVV10 in VASP. The learned potential PET-MAD ranked its faces and endings, and with D3 chose the arrangement, and but for magnetic metals and some other magnets set the film's thinning and inner displacements and each slab's far face, which DFT holds as they are. r²SCAN+rVV10 in our DFT code (PAW, 480 eV, dipole correction) relaxed up to 6 Å on each side of the interface, and the same atoms of each slab alone, for up to three pairs of endings. The values are those of the pair with the highest work of separation less the cost of its two cuts, which is the potential's less what the bare slabs gain in DFT.", "check_against_measurements": {"summary": "The works were compared with published values for 30 pairs. The 6 pairs of solid elements, whose values rest on estimated surface energies, were 0.27 J/m² off (root mean square), but the 24 of a metal on a carbide, nitride or boride, mostly measured as liquid drops and then raised by 28% (the median by which the solid metals' calculated surface energies exceed their liquids' measured surface tensions), were 1.3 J/m² too high on average, and their differences hardly beat predicting none (1.15 against 1.26 J/m²). The work functions of 41 faces, nearly all of elements, were 0.31 eV off, and 0.11 eV too low on average. Works between other compounds, and the distance, are unchecked. About a fifth of the library was added after this comparison: most of its magnets, ordered alloys and semimetals, every crystal of over 24 atoms, and those with Pr, Nd or a noble gas.", "properties": {"work of separation": {"bar": "missed, with an error in a change of 1.18 J/m², against a bar of 0.45 and 1.44 for predicting no change", "least_change_taken_as_resolved": "1.45 J/m²"}, "contact potential": {"bar": "missed, with an error in a change of 0.41 eV, against a bar of 0.30 and 0.82 for predicting no change", "least_change_taken_as_resolved": "0.45 eV"}}}, "warnings": ["Nothing tests how far the two crystals would react in time, or whether this interface could be grown. Other faces, endings or oxygen contents can give very different values."], "substrate": {"formula": "La", "space_group": "P6_3/mmc", "lattice_lengths_A": [3.75, 3.75, 11.956], "face": "(0001)", "cells_in_the_ending": 1, "outer_planes_before_relaxing": "La, La at 3.0 Å", "bare_work_function_eV": 3.38}, "film": {"formula": "Zr5Al3C", "space_group": "P6_3/mcm", "lattice_lengths_A": [8.297, 8.297, 5.617], "face": "(10-10)", "cells_in_the_ending": 1, "outer_planes_before_relaxing": "Al₂, Zr₂ at 0.5 Å, Zr₂ at 1.3 Å, Zr₂Al₂C₂ at 2.9 Å", "on_the_relaxed_bare_face": "each element's outermost atom lies at a depth of 0.0 Å for Al, 0.3 Å for Zr and 2.9 Å for C", "note": "The lattice lengths are the unstrained crystal's, and the bare levels the strained film's.", "bare_work_function_eV": 4.57}, "fit": "3 cells of Zr₅Al₃C(10-10) on 11 of La(0001), with [1-213] along [5-4-10], in 134.0 Å² and 152 atoms; the film is strained by −0.9% and −3.3% in the plane and +1.6% along its normal", "values": {"work_of_separation_J_per_m2": 2.35, "shortest_distance_across_A": 3.02, "contact_potential_eV": 1.19}, "standard_errors": {}, "definitions": {"work_of_separation_J_per_m2": "The energy to part the interface into two relaxed slabs, with the film still strained.", "shortest_distance_across_A": "The shortest distance between an atom of the substrate and one of the film.", "contact_potential_eV": "The film's work function less the substrate's, on the bare faces that join."}, "search": ["the learned potential PET-MAD, with D3's dispersion, relaxed 32 placings, and has a work of separation of 2.63 J/m² for this one", "La ends, before relaxing and in one cell of its face, in La, La at 3.0 Å", "Zr₅Al₃C ends, before relaxing and in one cell of its face, in Al₂, Zr₂ at 0.5 Å, Zr₂ at 1.3 Å, Zr₂Al₂C₂ at 2.9 Å"], "other_endings": [], "bonding": "shortest distance across 3.02 Å (Zr–La, the film's atom first); contacts within 1.17 times their covalent radii and 0.7 Å of both atoms' shortest: Zr–La 15.7 per nm² at 3.02–3.96 Å, Al–La 17.2 per nm² at 3.13–3.77 Å", "structure": {"cell_A": [[-1.875, 9.743, 0.0], [-13.126, -3.248, 0.0], [0.0, 0.0, 38.4]], "symbols": "La La La La La La La La La La La La La La La La La La La La La La La La La La La La La La La La La La La La La La La La La La La La Al Al Zr Zr Zr Zr Zr Zr Al Al C C Zr Zr Zr Zr Al Al Al Al Zr Zr Zr Zr Zr Zr Al Al C C Zr Zr Zr Zr Al Al Al Al Zr Zr Zr Zr Zr Zr Al Al C C Zr Zr Zr Zr Al Al Al Al Zr Zr Zr Zr Zr Zr Al Al C C Zr Zr Zr Zr Al Al Al Al Zr Zr Zr Zr Zr Zr Al Al C C Zr Zr Zr Zr Al Al Al Al Zr Zr Zr Zr Zr Zr Al Al C C Zr Zr Zr Zr Al Al", "substrate_atoms": 44, "positions_from_the_learned_potential_A": [[-11.25, 2.16, 7.15], [-11.24, -0.01, 9.91], [-9.52, 0.98, 13.1], [-11.4, -0.01, 16.29], [-13.12, 5.41, 7.15], [-13.11, 3.24, 9.91], [-11.59, 4.47, 12.81], [-12.88, 3.5, 16.27], [-7.5, 2.16, 7.15], [-7.49, -0.01, 9.91], [-5.54, 0.91, 13.34], [-7.8, 0.94, 16.21], [-9.37, 5.41, 7.15], [-9.36, 3.24, 9.91], [-7.62, 4.34, 12.95], [-9.51, 3.79, 15.3], [-9.37, -1.09, 7.15], [-11.24, 6.48, 9.91], [-9.32, 7.76, 12.96], [-11.31, 7.06, 15.29], [-3.75, 2.16, 7.15], [-3.74, -0.01, 9.91], [-2.1, 0.9, 12.71], [-3.09, -0.45, 16.18], [-5.62, 5.41, 7.15], [-5.61, 3.24, 9.91], [-3.95, 4.34, 12.72], [-5.68, 3.7, 15.69], [-5.62, -1.09, 7.15], [-7.49, 6.48, 9.91], [-5.47, 7.26, 13.34], [-7.99, 7.24, 16.11], [-13.12, -1.09, 7.15], [-14.99, 6.48, 9.91], [-11.48, -1.86, 12.85], [-14.83, 6.37, 15.28], [-1.87, 5.41, 7.15], [-1.86, 3.24, 9.91], [-13.1, 1.29, 13.17], [-1.94, 2.84, 15.28], [-3.75, 8.65, 7.15], [-3.74, 6.48, 9.91], [-1.99, 7.34, 13.07], [-3.23, 5.81, 16.25], [-3.73, 4.35, 31.25], [-2.49, 0.35, 31.25], [-12.15, 1.81, 30.86], [-1.54, 6.14, 30.7], [-1.48, 2.67, 29.92], [-4.72, 2.02, 29.91], [-3.61, 4.6, 28.33], [-2.59, 0.1, 28.33], [-5.7, -0.15, 28.37], [-13.63, 1.6, 28.37], [-0.6, 1.27, 28.31], [-3.1, 2.35, 28.31], [-4.73, 2.03, 26.69], [-1.48, 2.68, 26.69], [-4.04, 7.23, 25.88], [-6.54, 8.3, 25.96], [-2.5, 0.32, 25.44], [-3.71, 4.38, 25.44], [-5.26, 0.59, 23.97], [-0.94, 4.11, 23.97], [-0.6, 1.27, 23.53], [-3.1, 2.35, 23.44], [-4.92, 8.64, 22.72], [-3.16, 5.81, 22.74], [-5.18, 0.82, 21.07], [-1.02, 3.89, 21.09], [-4.08, 3.62, 21.07], [-2.08, 1.08, 21.02], [-4.04, 7.22, 21.12], [-6.54, 8.3, 21.09], [-3.14, 5.81, 19.54], [-4.92, 8.62, 19.49], [-0.63, 1.29, 18.47], [-3.11, 2.39, 18.6], [-0.9, 4.18, 18.1], [-5.36, 0.6, 18.1], [-8.73, 6.52, 31.25], [-7.49, 2.52, 31.25], [-4.02, 7.23, 30.86], [-6.54, 8.3, 30.7], [-6.48, 4.84, 29.92], [-9.72, 4.19, 29.91], [-8.61, 6.76, 28.33], [-7.59, 2.26, 28.33], [-10.7, 2.02, 28.37], [-5.5, 7.02, 28.37], [-5.6, 3.43, 28.31], [-8.1, 4.52, 28.31], [-9.73, 4.19, 26.69], [-6.48, 4.85, 26.69], [-7.17, -0.35, 25.88], [-9.66, 0.72, 25.96], [-7.5, 2.49, 25.44], [-8.71, 6.55, 25.44], [-10.27, 2.75, 23.97], [-5.94, 6.27, 23.97], [-5.6, 3.43, 23.53], [-8.1, 4.52, 23.44], [-8.04, 1.05, 22.73], [-8.16, 7.97, 22.71], [-10.19, 2.97, 21.09], [-6.02, 6.05, 21.07], [-9.13, 5.78, 20.99], [-7.13, 3.26, 21.06], [-7.16, -0.36, 21.11], [-9.67, 0.71, 21.13], [-8.15, 8.0, 19.47], [-8.07, 1.05, 19.53], [-5.59, 3.45, 18.67], [-8.09, 4.49, 18.56], [-5.81, 6.29, 18.09], [-10.28, 2.65, 18.14], [-11.86, -1.06, 31.25], [-12.49, 4.68, 31.25], [-7.15, -0.35, 30.86], [-9.67, 0.72, 30.7], [-11.48, 7.0, 29.92], [-14.72, 6.35, 29.91], [-11.73, -0.81, 28.33], [-12.59, 4.43, 28.33], [-2.57, 7.43, 28.37], [-8.63, -0.56, 28.37], [-10.6, 5.6, 28.31], [-13.1, 6.68, 28.31], [-14.73, 6.36, 26.69], [-11.48, 7.01, 26.69], [-12.17, 1.81, 25.88], [-1.54, 6.14, 25.96], [-12.5, 4.66, 25.44], [-11.83, -1.03, 25.44], [-2.14, 8.17, 23.97], [-9.06, -1.3, 23.97], [-10.6, 5.6, 23.53], [-13.1, 6.68, 23.44], [-13.03, 3.23, 22.74], [-11.29, 0.39, 22.74], [-2.05, 8.39, 21.09], [-9.14, -1.53, 21.09], [-12.26, -1.81, 21.01], [-12.07, 5.42, 21.01], [-12.17, 1.81, 21.12], [-1.53, 6.15, 21.13], [-11.29, 0.4, 19.53], [-13.05, 3.21, 19.52], [-10.6, 5.54, 18.44], [-13.11, 6.68, 18.57], [-8.96, -1.33, 18.17], [-2.22, 8.17, 18.14]], "relaxed_positions_A": [[-11.25, 2.16, 7.15], [-11.24, -0.01, 9.91], [-9.52, 1.06, 12.96], [-11.37, -0.06, 16.32], [-13.12, 5.41, 7.15], [-13.11, 3.24, 9.91], [-11.43, 4.4, 12.83], [-12.83, 3.49, 16.34], [-7.5, 2.16, 7.15], [-7.49, -0.01, 9.91], [-5.59, 1.01, 13.26], [-7.87, 0.88, 16.27], [-9.37, 5.41, 7.15], [-9.36, 3.24, 9.91], [-7.48, 4.41, 12.84], [-9.35, 3.83, 15.42], [-9.37, -1.09, 7.15], [-11.24, 6.48, 9.91], [-9.35, 7.7, 12.89], [-11.33, 7.0, 15.42], [-3.75, 2.16, 7.15], [-3.74, -0.01, 9.91], [-2.0, 0.85, 12.85], [-3.13, -0.5, 16.25], [-5.62, 5.41, 7.15], [-5.61, 3.24, 9.91], [-3.83, 4.24, 12.8], [-5.65, 3.6, 15.81], [-5.62, -1.09, 7.15], [-7.49, 6.48, 9.91], [-5.58, 7.29, 13.23], [-8.01, 7.21, 16.27], [-13.12, -1.09, 7.15], [-14.99, 6.48, 9.91], [-11.4, -2.02, 12.77], [-14.75, 6.33, 15.46], [-1.87, 5.41, 7.15], [-1.86, 3.24, 9.91], [-13.12, 1.19, 13.04], [-1.91, 2.76, 15.47], [-3.75, 8.65, 7.15], [-3.74, 6.48, 9.91], [-1.92, 7.4, 12.93], [-3.18, 5.82, 16.29], [-3.69, 4.32, 31.41], [-2.45, 0.32, 31.42], [-12.1, 1.78, 31.03], [-1.5, 6.11, 30.86], [-1.43, 2.64, 30.08], [-4.68, 1.99, 30.08], [-3.56, 4.57, 28.5], [-2.54, 0.07, 28.5], [-5.65, -0.18, 28.53], [-13.58, 1.57, 28.53], [-0.55, 1.24, 28.47], [-3.06, 2.32, 28.47], [-4.68, 1.99, 26.85], [-1.43, 2.65, 26.86], [-4.0, 7.19, 26.04], [-6.49, 8.27, 26.13], [-2.45, 0.29, 25.6], [-3.66, 4.35, 25.6], [-5.22, 0.56, 24.13], [-0.89, 4.08, 24.13], [-0.56, 1.23, 23.69], [-3.06, 2.32, 23.61], [-4.88, 8.6, 22.85], [-3.12, 5.79, 22.87], [-5.14, 0.79, 21.23], [-0.97, 3.86, 21.24], [-4.03, 3.57, 21.21], [-2.04, 1.06, 21.18], [-4.0, 7.19, 21.23], [-6.49, 8.28, 21.21], [-3.1, 5.77, 19.69], [-4.88, 8.59, 19.64], [-0.57, 1.26, 18.65], [-3.06, 2.35, 18.71], [-0.85, 4.15, 18.23], [-5.34, 0.59, 18.21], [-8.69, 6.48, 31.41], [-7.45, 2.49, 31.42], [-3.98, 7.19, 31.03], [-6.5, 8.27, 30.86], [-6.43, 4.81, 30.08], [-9.68, 4.15, 30.08], [-8.56, 6.73, 28.5], [-7.54, 2.23, 28.5], [-10.65, 1.98, 28.53], [-5.46, 6.98, 28.53], [-5.56, 3.4, 28.47], [-8.06, 4.48, 28.47], [-9.68, 4.16, 26.85], [-6.43, 4.81, 26.86], [-7.12, -0.38, 26.04], [-9.62, 0.69, 26.13], [-7.45, 2.46, 25.6], [-8.66, 6.52, 25.6], [-10.22, 2.72, 24.13], [-5.89, 6.24, 24.13], [-5.56, 3.4, 23.69], [-8.06, 4.49, 23.61], [-8.0, 1.02, 22.86], [-8.11, 7.95, 22.84], [-10.14, 2.94, 21.23], [-5.98, 6.02, 21.23], [-9.09, 5.75, 21.17], [-7.07, 3.22, 21.22], [-7.12, -0.39, 21.23], [-9.62, 0.68, 21.25], [-8.11, 7.96, 19.64], [-8.0, 1.03, 19.68], [-5.53, 3.43, 18.82], [-8.05, 4.44, 18.74], [-5.78, 6.23, 18.23], [-10.27, 2.64, 18.24], [-11.81, -1.09, 31.41], [-12.45, 4.65, 31.42], [-7.1, -0.38, 31.03], [-9.62, 0.69, 30.86], [-11.43, 6.97, 30.08], [-14.68, 6.32, 30.08], [-11.69, -0.85, 28.5], [-12.55, 4.4, 28.5], [-2.53, 7.4, 28.53], [-8.58, -0.59, 28.53], [-10.56, 5.57, 28.47], [-13.06, 6.65, 28.47], [-14.68, 6.32, 26.85], [-11.43, 6.98, 26.86], [-12.12, 1.78, 26.04], [-1.49, 6.11, 26.13], [-12.45, 4.62, 25.6], [-11.79, -1.06, 25.6], [-2.09, 8.14, 24.13], [-9.02, -1.34, 24.13], [-10.56, 5.56, 23.69], [-13.06, 6.65, 23.61], [-12.99, 3.19, 22.87], [-11.24, 0.37, 22.87], [-2.01, 8.36, 21.24], [-9.1, -1.56, 21.24], [-12.21, -1.83, 21.18], [-12.02, 5.38, 21.18], [-12.12, 1.78, 21.24], [-1.49, 6.12, 21.25], [-11.24, 0.36, 19.68], [-13.01, 3.19, 19.68], [-10.54, 5.52, 18.62], [-13.06, 6.64, 18.74], [-8.95, -1.35, 18.28], [-2.17, 8.13, 18.28]], "largest_force_eV_per_A": 0.074}, "run_times": ["structure search with the learned potential PET-MAD and D3 (152 atoms): 244 s on 16 vCPUs (AMD EPYC).", "r²SCAN+rVV10 relaxation of a slab in our DFT code, 2 runs (108 to 152 atoms): 190 to 1,091 s each on 16 vCPUs (AMD EPYC).", "r²SCAN+rVV10 single point of a slab in our DFT code (152 atoms): 325 s on 60 vCPUs (Intel Xeon).", "r²SCAN+rVV10 relaxation of a slab in our DFT code (44 atoms): 140 s on 16 vCPUs (AMD EPYC).", "r²SCAN+rVV10 single point of a slab in our DFT code (44 atoms): 200 s on 16 vCPUs (AMD EPYC).", "r²SCAN+rVV10 single point of a slab in our DFT code (108 atoms): 133 s on 16 vCPUs (AMD EPYC)."]}